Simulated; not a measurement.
{"formula": "Cu2Ga2TeS3", "space_group": "C2", "property": "point defect", "of": {"defect": "F on S's site", "site": ["S", "4c", 0.25, 0.2769, 0.746]}, "method": {"name": "r²SCAN supercell at one k-point, searched from several starting structures in PBEsol, corrected for its size, and set against HSE06's band edges", "program": "VASP 6.6.1, with our DFT code for the band edges and the permittivity, and pydefect 0.10.1 for the correction"}, "notes": ["F₂ is taken as no richer than at 1000 K and 1 bar, and all else is at 0 K.", "The remaining notes are on the crystal's structure and ground state.", "r²SCAN puts Cu's and Ag's filled d levels too high, so such a compound's gap is typically 0.6 to 1.1 eV too narrow, and can close."], "caution": "Some of these results are doubtful; see the notes after them.", "structure": {"cell": {"a": 12.141, "b": 5.484, "c": 5.513, "beta": 116.31}, "sites": [["Cu", "4c", 0.1382, 0, 0.8629], ["Ga", "4c", 0.1301, 0.5417, 0.3961], ["Te", "2a", 0, 0.2593, 0], ["S", "2b", 0, 0.78, 0.5], ["S", "4c", 0.25, 0.2769, 0.746]], "relaxed_in": "r²SCAN", "starting_structure": "a calculated one from the Open Quantum Materials Database"}, "values": {"host_band_gap_eV": 1.77, "stable_charges": [1, -1], "transition_levels": [{"charges": "+1/-1", "above_valence_band_eV": 1.22, "below_conduction_band_eV": 0.55}], "formation_energy_with_fermi_level_at_valence_band_top_eV": {"+1": 0.5, "0": 1.95, "-1": 2.94, "-2": 5.05, "-3": 7.21}, "formation_energy_with_fermi_level_in_mid_gap_eV": 1.38, "growth_for_these_energies": {"favours_the_defect": "most", "chemical_potentials_from_elements_at_0_K_eV": {"F": -3.73, "S": -1.22}, "in_equilibrium_with": ["the phases into which the crystal would decompose, in its place", "solid CuGaS₂ from the Materials Project", "solid CuGaTe₂ from the Materials Project", "solid Cu₅Ga (structure by analogy)", "solid GaF₃ from the Materials Project", "solid GaTe from the Materials Project"]}}, "ground_state": {"method": "r²SCAN", "program": "our DFT code", "energy_above_hull_meV_per_atom": 42, "magnetic_order": "none"}, "notes_on_the_results": {"notes": ["Charges from +1 to −3 were calculated, in a supercell of 48 atoms whose images lie 10.3 Å apart. There, at one mean-value k-point, away from Γ, VASP relaxed 20 defect structures with PBEsol, and then, with r²SCAN, the best at each charge that the defect held. A relaxation stops, often at its first step in the second functional, once it is predicted to gain under 4 meV more in the first or 8 meV in the second, and that gain is counted. One that runs out of steps may have up to 50 meV left. The size correction (after Kumagai and Oba) uses a static permittivity of 10.7 to 11.6 by axis. Of two sites it is on the one that is lowest at a charge of +1, by 0.11 eV in PBEsol. Its other charges were started only there, and on another site its levels may differ.", "Aligned by the mean electrostatic potential, HSE06's valence-band top lies 0.63 eV below r²SCAN's, and its conduction-band bottom 0.16 eV above r²SCAN's, whose gap is 0.98 eV with the supercell's settings. These values leave out spin–orbit coupling, which narrows the ground state's gap by 0.02 eV. Unless it is said below, a deep level stays put while those edges move, so its depth changes by that edge's shift.", "The level (+1/−1) takes more than one electron at once (negative U), and there the charge 0 lies 0.24 eV higher.", "At a charge of +1, it has 2 Ga at 1.98 to 2.01 Å, where S had 2 Cu at 2.32 Å and 2 Ga at 2.33 Å (of which 2 Cu are now 3.57 to 3.60 Å away), and lies 0.9 Å off the site, and 2 Cu atoms have moved 0.6 to 0.7 Å away from the defect's site. At a charge of −1, it has 1 Ga at 2.01 Å and 2 Cu at 2.23 to 2.35 Å, where S had 2 Cu at 2.32 Å and 2 Ga at 2.33 Å (of which 1 Ga is now 2.93 Å away), and lies 0.9 Å off the site.", "At a charge of −3 it or the atoms near it can rearrange, but the best such structure that was found misses being stable by 0.74 eV where it comes nearest: it has 2 Cu at 2.08 to 2.11 Å and 1 Ga at 2.32 Å, where S had 2 Cu at 2.32 Å and 2 Ga at 2.33 Å (of which 1 Ga is now 2.86 Å away), and lies 1.2 Å off the site, and 2 Ga atoms have moved 0.8 Å towards the defect's site.", "These energies put the crystal 42 meV per atom above its competing phases of other formulas, so it is taken as level with them, which narrows the chemical potentials' range or fixes them.", "The following capture's numbers are only for information, and aren't settled, since its level may in truth be shallow. At a charge of −1 the defect can capture a hole from the valence-band top, which frees 0.98 eV. Its luminescence isn't settled, since with the atoms held the charge of 0 didn't stay on the defect, so these numbers are only for information. The atoms then rearrange, by 12.5 amu^½ Å in mass-weighted distance, and give 0.42 eV to phonons, so the emission peaks at 0.56 eV. Of that relaxation, 0.03 eV is the correction for the cell's size, mostly for the ions' polarisation beyond it. The motion and its forces are only those within the cell. An atom moves by 1.5 Å or more, so that distance is too long if a like site lies nearer. By the forces that set off that motion, the phonons' mean energy is 7 meV, and so the Huang–Rhys factor is 63. That makes the band 0.13 eV wide at half its height in the cold, and 0.35 eV at 300 K. The two states' parabolas cross 0.19 eV up, which is the classical barrier to capture without light. Any error in HSE06's gap passes into these energies. This capture is at the level (0/−1), 0.98 eV above the valence-band top and 0.79 eV below the conduction-band bottom. That isn't among the levels above, since the state at a charge of 0 misses being stable by 0.24 eV where it comes nearest. In that state, with one unpaired electron and 40% of the atoms' spin on one Ga, it has 2 Ga at 1.87 to 2.21 Å, where S had 2 Cu at 2.32 Å and 2 Ga at 2.33 Å (of which 2 Cu are now 3.23 to 3.51 Å away), and lies 0.8 Å off the site.", "The size correction reaches 1.8 eV, so the energy at a charge of −3 is less sure. Only the nearest neighbours are listed, so longer bonds may be left out."], "on_the_method": {"known_error": "Twenty donors' levels were 0.15 eV from measured ones on average, but the seven deeper than 0.1 eV were 0.4 off and the worst 1.4; formation energies were 0.5 eV off for Schottky and Frenkel pairs, nearly all in halides, and a like calculation of neutral oxygen vacancies was 0.8 eV off."}}, "run_times": {"this_property": ["Our DFT code, r²SCAN single point (8 atoms, 60 k-points): 8 s on 4 vCPUs (AMD EPYC).", "Our DFT code, HSE06 single point with band energies (8 atoms, 5×5×5 k-mesh, bands at 3 k-points): 2.5 min on 16 vCPUs (AMD EPYC).", "Our DFT code, r²SCAN single point with band energies (8 atoms, 128 k-points, bands at 4 k-points): 13 s on 4 vCPUs (AMD EPYC).", "Our DFT code, r²SCAN DFPT Γ-point phonons, permittivity and Born charges with their ground state (8 atoms, 128 k-points, 432-point k-mesh for the density and further k-points of its own for the field's response): 2.4 min on 16 vCPUs (AMD EPYC).", "pydefect, finite-size charge corrections, 26 runs: 2 to 3 s each on 4 vCPUs (AMD EPYC), summing to 57 s.", "Its runs, timed or not, include those on the perfect crystal, and any on an element, but not those behind its hull of competing phases."]}}